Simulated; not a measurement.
{"formula": "Ba2Mg16Al", "space_group": "R3m", "property": "phonon-limited electrical resistivity", "method": {"name": "Harmonic phonons and their coupling to the electrons by linear response in r²SCAN, without spin–orbit coupling, and then the Boltzmann equation, whose result our own script scales to the converged plasma energy", "program": "dft", "known_error": "In our tests it gave 0.35 to 1.6 times the measured resistivities of 37 compounds, and typically 0.85 times."}, "notes": ["The mesh of phonons stands for a supercell 13 Å wide. The electrons' smearing of 0.4 eV, with which the phonons were calculated, can hide a weak charge-density wave. For the sums over the Fermi surface, the phonons and their coupling were interpolated onto a much denser mesh.", "The resistivity that is given without an axis is the inverse of the conductivity's mean over directions, the mean free path is a mean too, and the plasma energy a root mean square.", "In our tests on 20 superconductors, λ in r²SCAN was typically 1.5 times the value inferred from experiment."], "caution": "Some of these results are doubtful; see the notes after them.", "values": {"resistivity_300K_microohm_cm": 39, "resistivity_by_axis_300K_microohm_cm": {"a": 42, "c": 35}, "resistivity_rise_300K_percent_per_K": 0.36, "resistivity_77K_microohm_cm": 6.0, "resistivity_of_8nm_wire_along_best_of_three_axes_300K_microohm_cm": 69, "current_weighted_mean_free_path_300K_nm": 7.8, "drude_lifetime_300K_fs": 15, "electronic_thermal_conductivity_by_wiedemann_franz_300K_W_per_m_K": 19, "plasma_energy_eV": 2.9, "plasma_energy_by_axis_eV": {"a": 2.8, "c": 3.0}, "root_mean_square_fermi_speed_1e6_m_per_s": 0.44, "states_of_both_spins_at_fermi_level_per_eV_per_atom": 0.43, "electron_phonon_coupling_lambda": 0.29, "transport_electron_phonon_coupling": 0.29, "phonon_energy_below_which_half_of_the_transport_coupling_lies_meV": 17, "phonon_energy_below_which_half_of_the_resistivity_at_77K_lies_meV": 14}, "structure": {"cell": {"a": 10.536, "c": 15.479}, "sites": [["Ba", "3a", 0, 0, 0], ["Ba", "3a", 0, 0, 0.3295], ["Mg", "3a", 0, 0, 0.5765], ["Mg", "9b", 0.1673, 0.8327, 0.1532], ["Mg", "9b", 0.1647, 0.8353, 0.8439], ["Mg", "9b", 0.1685, 0.8315, 0.4989], ["Mg", "18c", 0.0001, 0.2901, 0.6657], ["Al", "3a", 0, 0, 0.7652]], "relaxed_in": "r²SCAN", "starting_structure": "a calculated one from the Alexandria database"}, "ground_state": {"method": "r²SCAN", "program": "dft", "energy_above_hull_meV_per_atom": 14, "magnetic_order": "none"}, "notes_on_the_results": {"notes": ["In μΩ cm, the resistivity is 1207 times the transport coupling, λ_tr, over the square of the plasma energy in eV, times 0.95 for how fully 300 K excites the phonons, and times 1.00 for the rest: the current favours the states that scatter least, and the bands change within kT of the Fermi level. The rise with temperature and the value at 77 K are by Ziman's formula, which at 77 K lay 10 to 80% above the full Boltzmann equation in our tests.", "The wire is a square one along c, the best of three directions at right angles, whose walls scatter every electron diffusely. Wires in other directions may differ: in our two tests on cubic metals, they gave up to 7% more in NiAl, and about twice as much in ReO₃.", "The mean free path isn't scaled to the converged plasma energy, and its convergence with the mesh for the Fermi surface wasn't checked. With an eighth of the points on the mesh for the Fermi surface, the resistivity comes out within 1%, and the wire's differs by 1%. The full mesh's density of states is within 3% of the converged one. The phonons' own mesh wasn't refined. At q = (0, 0, 1.5) and q = (0.5, 0, 0.5) in the reciprocal axes of the cell that is given, where a distortion would double the primitive cell, the phonons are merely interpolated, so an instability there could be missed."]}, "run_times": {"this_property": ["r²SCAN single point (19 atoms, 3×3×3 k-mesh): 9 s on 4 vCPUs (AMD EPYC).", "r²SCAN single point (19 atoms, 200 k-points): 19 s on 16 vCPUs (Intel Xeon).", "r²SCAN relaxation (19 atoms, 108 k-points, 2 steps): 6 s on 16 vCPUs (AMD EPYC).", "r²SCAN DFPT electron–phonon coupling with its ground state, Boltzmann resistivity and Eliashberg equations (19 atoms, 108 k-points, 4-point q-mesh, 864-point fine k- and q-mesh): 92 min on 60 vCPUs (Intel Xeon).", "Together these used 93 vCPU-hours."]}}